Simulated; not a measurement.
{"material": "amorphous Sc₀.₉Ta₀.₁O₁.₆ on InGaAs₂", "family": "amorphous insulators on silicon, germanium and other cubic channels", "design": {"channel": "InGaAs2", "host": "Sc", "guest": "Ta", "share": 0.1, "nitrogen": 0}, "what": "one periodic stack of amorphous Sc₀.₉Ta₀.₁O₁.₆ and InGaAs₂(001), with two interfaces", "formula": "Ga24In24Sc50Ta6As40O102", "method": "A stack is periodic, with two abrupt interfaces on InGaAs₂(001), and has no native oxide, interlayer, hydrogen or fixed charge. Both of the channel's faces end in Ga and In. The insulator has just enough extra anions to take the electrons of the faces' cut bonds. The channel is an unstrained, ordered cell of eight atoms, and not a random alloy. The insulator was melted and quenched between the faces by the learned potential PET-MAD, with every mass set to 25 u, under restraints that keep the channel whole, its back bonds free of anions, the anions apart and the film unpolarised. Then r²SCAN relaxed it for up to about eight steps at one k-point, with the channel's inner planes held, and lined up the two sides by the potentials at their atoms. The insulator's edges are medians over 6 cells of the glass alone, which PET-MAD quenched and r²SCAN relaxed. They are from PBE0 with 1/ε∞ of exact exchange, in one snapshot of PET-MAD's zero-point and 300 K vibrations. The channel's edges are HSE06's at r²SCAN's lattice, with the valence edge raised as spin–orbit coupling raises r²SCAN's. The code is our DFT code, but for the channel's lattice and spin–orbit shift and the glass's ε∞, which are VASP's.", "check_against_measurements": {"summary": "This method failed its check, against internal photoemission from one group on 12 channels and photoemission from seven groups on silicon. Between channels, a change in the insulator's conduction edge over the channel's valence edge was 0.68 eV off (root mean square), where 0.5 was allowed and predicting no change gives 0.70. A change of insulator was 0.69 eV off for electrons, against 0.64, and 0.87 for holes, against 0.92. Without silica, both were about twice as far off as predicting no change. Against internal photoemission, the conduction edges of insulators other than silica lay 0.5 eV too low on silicon, on average, and 0.5 eV too high on germanium. Barriers for holes were 0.7 eV too high on average, and Al₂O₃'s and HfO₂'s on silicon 0.9 to 2.3 eV too high. Nine of the alloy channels weren't compared, SiGe among them. The channel's gap, which the barrier for electrons subtracts, is unchecked, as are the density, the permittivity and the bonds.", "properties": {}}, "caveats": ["The potential feels no long-range field, and it sets where the ions near the interface end up, and so the interface's dipole. Melting eight pairs again in r²SCAN moved their mean barriers by up to 0.7 eV, and the standard errors leave that out.", "A stack has a gap if r²SCAN gives it over 0.3 eV at its one k-point. The others are averaged in, and the mean is unsound if they are the majority.", "By our own rule, a cell is partly crystallised if its cations' strongest Bragg peak is over half a perfect crystal's. Glassy ones have 0.15 to 0.4 of it, and some lie between.", "The hybrid's gaps of these glasses can miss those of real films by about 2 eV either way. Silica's is 9.9 eV against a measured 8.9 (Afanas'ev and Stesmans, 2000)."], "this_stack": {"electron_barrier_ev": 2.641, "hole_barrier_ev": 2.592, "r2scan_gap_at_one_k_point_ev": 1.356}, "mean_of_all_stacks": {"electron_barrier_ev": 2.668, "hole_barrier_ev": 2.565, "percent_with_a_gap": 100.0}, "partly_crystallised": false, "strongest_bragg_peak_of_the_cations": 0.248, "mean_atom_of_the_channel_faces": {"bonds_to_insulator_anions": 2.188, "bonds_to_insulator_cations": 0.188, "bonds_along_the_face": 0.0, "share_with_under_four_bonds": 0.0}, "largest_force_left_ev_angstrom": 0.366, "quench_ps": 13.8, "structure_from_learned_potential": {"lattice_angstrom": [[11.782, 0.0, 0.0], [0.0, 11.782, 0.0], [0.0, 0.0, 33.953]], "sites_fractional": [["Ga", 0.0324, 0.021, 0.4417], ["In", 0.2681, 0.2681, 0.4565], ["Ga", 0.0224, 0.5182, 0.4224], ["In", 0.2364, 0.7481, 0.4233], ["Ga", 0.5308, 0.0259, 0.4304], ["In", 0.7553, 0.2188, 0.4409], ["Ga", 0.499, 0.5072, 0.4382], ["In", 0.7216, 0.7241, 0.4445], ["As", 0.1315, 0.3623, 0.3948], ["As", 0.3864, 0.1428, 0.3959], ["As", 0.1019, 0.8834, 0.3888], ["As", 0.3924, 0.628, 0.3895], ["As", 0.6222, 0.3707, 0.399], ["As", 0.8994, 0.1231, 0.3934], ["As", 0.6235, 0.8694, 0.3927], ["As", 0.8757, 0.6302, 0.3895], ["Ga", 0.004, 0.2517, 0.3483], ["In", 0.2552, 0.0072, 0.3498], ["Ga", 0.9935, 0.7505, 0.3462], ["In", 0.2524, 0.4988, 0.348], ["Ga", 0.5035, 0.2535, 0.3497], ["In", 0.7566, 0.0001, 0.349], ["Ga", 0.5044, 0.7552, 0.3468], ["In", 0.7478, 0.4946, 0.3486], ["As", 0.1151, 0.125, 0.3036], ["As", 0.385, 0.375, 0.3036], ["As", 0.1151, 0.625, 0.3036], ["As", 0.385, 0.875, 0.3036], ["As", 0.6151, 0.125, 0.3036], ["As", 0.885, 0.375, 0.3036], ["As", 0.6151, 0.625, 0.3036], ["As", 0.885, 0.875, 0.3036], ["Ga", 0.0, 0.0, 0.2602], ["In", 0.25, 0.25, 0.2602], ["Ga", 0.0, 0.5, 0.2602], ["In", 0.25, 0.75, 0.2602], ["Ga", 0.5, 0.0, 0.2602], ["In", 0.75, 0.25, 0.2602], ["Ga", 0.5, 0.5, 0.2602], ["In", 0.75, 0.75, 0.2602], ["As", 0.1151, 0.375, 0.2169], ["As", 0.385, 0.125, 0.2169], ["As", 0.1151, 0.875, 0.2169], ["As", 0.385, 0.625, 0.2169], ["As", 0.6151, 0.375, 0.2169], ["As", 0.885, 0.125, 0.2169], ["As", 0.6151, 0.875, 0.2169], ["As", 0.885, 0.625, 0.2169], ["Ga", 0.0, 0.25, 0.1735], ["In", 0.25, 0.0, 0.1735], ["Ga", 0.0, 0.75, 0.1735], ["In", 0.25, 0.5, 0.1735], ["Ga", 0.5, 0.25, 0.1735], ["In", 0.75, 0.0, 0.1735], ["Ga", 0.5, 0.75, 0.1735], ["In", 0.75, 0.5, 0.1735], ["As", 0.1151, 0.125, 0.1301], ["As", 0.385, 0.375, 0.1301], ["As", 0.1151, 0.625, 0.1301], ["As", 0.385, 0.875, 0.1301], ["As", 0.6151, 0.125, 0.1301], ["As", 0.885, 0.375, 0.1301], ["As", 0.6151, 0.625, 0.1301], ["As", 0.885, 0.875, 0.1301], ["Ga", 0.9968, 0.003, 0.0842], ["In", 0.2402, 0.2611, 0.0858], ["Ga", 0.0006, 0.5008, 0.0881], ["In", 0.2466, 0.7527, 0.0845], ["Ga", 0.4952, 0.0071, 0.0881], ["In", 0.7439, 0.2561, 0.0846], ["Ga", 0.497, 0.4995, 0.084], ["In", 0.7509, 0.7513, 0.0864], ["As", 0.1232, 0.4048, 0.0411], ["As", 0.3765, 0.1302, 0.0449], ["As", 0.11, 0.879, 0.0384], ["As", 0.3784, 0.6233, 0.0393], ["As", 0.6109, 0.3795, 0.0356], ["As", 0.8793, 0.134, 0.039], ["As", 0.6231, 0.895, 0.0452], ["As", 0.8812, 0.6167, 0.0446], ["Ga", 0.9908, 0.285, 0.0048], ["In", 0.272, 0.9871, 0.9984], ["Ga", 0.9939, 0.7365, 0.0006], ["In", 0.2186, 0.5618, 0.9829], ["Ga", 0.4862, 0.2456, 0.9966], ["In", 0.7103, 0.0469, 0.9948], ["Ga", 0.4976, 0.7716, 0.0094], ["In", 0.7698, 0.4888, 0.9931], ["Sc", 0.8442, 0.8556, 0.6215], ["O", 0.5655, 0.1277, 0.9722], ["O", 0.3614, 0.6522, 0.5124], ["O", 0.9469, 0.8672, 0.8227], ["Ta", 0.4765, 0.5395, 0.7014], ["Sc", 0.0231, 0.2119, 0.8453], ["O", 0.6036, 0.8945, 0.834], ["Sc", 0.2235, 0.2387, 0.9316], ["O", 0.101, 0.7122, 0.862], ["O", 0.8377, 0.5782, 0.6919], ["Sc", 0.7531, 0.5993, 0.5749], ["O", 0.9568, 0.4916, 0.4727], ["O", 0.6457, 0.1236, 0.6455], ["Sc", 0.7433, 0.7357, 0.9383], ["Sc", 0.2378, 0.7703, 0.5265], ["Sc", 0.1847, 0.1658, 0.5869], ["O", 0.5446, 0.4377, 0.6549], ["Sc", 0.3545, 0.439, 0.9147], ["Sc", 0.9015, 0.1135, 0.5256], ["Sc", 0.0807, 0.1625, 0.7537], ["O", 0.6539, 0.1483, 0.7769], ["O", 0.8818, 0.2403, 0.4873], ["Sc", 0.0776, 0.3154, 0.6683], ["Sc", 0.9887, 0.7743, 0.9137], ["O", 0.6329, 0.5787, 0.7032], ["Sc", 0.9985, 0.6504, 0.4953], ["O", 0.9959, 0.0001, 0.7447], ["O", 0.5092, 0.8509, 0.553], ["O", 0.3237, 0.4586, 0.6942], ["Sc", 0.9996, 0.3575, 0.5022], ["O", 0.8173, 0.8698, 0.6843], ["O", 0.822, 0.7869, 0.888], ["Sc", 0.404, 0.7828, 0.6833], ["O", 0.3044, 0.9271, 0.6972], ["O", 0.1529, 0.3079, 0.6153], ["O", 0.1405, 0.7939, 0.7736], ["O", 0.1394, 0.5917, 0.5335], ["O", 0.062, 0.367, 0.8663], ["O", 0.455, 0.2124, 0.6915], ["Ta", 0.9367, 0.0046, 0.6904], ["Sc", 0.706, 0.0741, 0.5892], ["O", 0.8837, 0.6712, 0.5459], ["O", 0.6112, 0.1725, 0.8904], ["O", 0.5851, 0.6128, 0.4678], ["O", 0.3607, 0.0701, 0.8662], ["O", 0.5413, 0.0061, 0.7215], ["O", 0.4059, 0.2876, 0.9513], ["O", 0.1636, 0.017, 0.6106], ["O", 0.2189, 0.0545, 0.7539], ["O", 0.4267, 0.6686, 0.7268], ["Sc", 0.4028, 0.9728, 0.5776], ["O", 0.3989, 0.8725, 0.6248], ["O", 0.8842, 0.7488, 0.4701], ["Sc", 0.2527, 0.5285, 0.4902], ["Ta", 0.3205, 0.346, 0.7389], ["O", 0.7059, 0.3088, 0.7045], ["O", 0.8698, 0.0416, 0.639], ["Sc", 0.7321, 0.7114, 0.6845], ["O", 0.2982, 0.5171, 0.8632], ["O", 0.7616, 0.5778, 0.9426], ["O", 0.8758, 0.2457, 0.8916], ["O", 0.0936, 0.8942, 0.9115], ["O", 0.3389, 0.622, 0.9342], ["Sc", 0.3834, 0.069, 0.7216], ["Sc", 0.2102, 0.8728, 0.64], ["Sc", 0.0939, 0.9489, 0.5598], ["O", 0.2092, 0.423, 0.9423], ["Sc", 0.4508, 0.2172, 0.5474], ["Sc", 0.2994, 0.0075, 0.4838], ["O", 0.3763, 0.8496, 0.9827], ["O", 0.8224, 0.199, 0.5734], ["O", 0.7122, 0.3197, 0.6274], ["O", 0.3553, 0.7947, 0.8763], ["O", 0.677, 0.922, 0.614], ["O", 0.175, 0.8006, 0.587], ["Sc", 0.9624, 0.567, 0.6537], ["Ta", 0.095, 0.8327, 0.8238], ["O", 0.3542, 0.1413, 0.5859], ["O", 0.2378, 0.7241, 0.6689], ["O", 0.1743, 0.3729, 0.5047], ["O", 0.3765, 0.4347, 0.4635], ["Sc", 0.5267, 0.704, 0.5181], ["O", 0.7783, 0.0429, 0.9379], ["O", 0.9915, 0.1646, 0.6938], ["Sc", 0.817, 0.0866, 0.7723], ["O", 0.0621, 0.118, 0.5478], ["Ta", 0.7617, 0.1314, 0.8937], ["Sc", 0.4476, 0.9233, 0.8522], ["Sc", 0.2018, 0.0081, 0.8936], ["O", 0.5545, 0.0812, 0.557], ["O", 0.4658, 0.9645, 0.476], ["O", 0.2682, 0.4188, 0.7817], ["Sc", 0.9846, 0.3462, 0.9219], ["O", 0.0931, 0.4799, 0.6789], ["Sc", 0.4687, 0.5045, 0.6033], ["Sc", 0.2187, 0.3791, 0.8393], ["O", 0.7231, 0.7111, 0.6235], ["O", 0.804, 0.048, 0.85], ["O", 0.6475, 0.0889, 0.4626], ["O", 0.0685, 0.9155, 0.6778], ["Sc", 0.4373, 0.7963, 0.9316], ["O", 0.9532, 0.7282, 0.6322], ["O", 0.4971, 0.9449, 0.9112], ["O", 0.1657, 0.0926, 0.4572], ["Sc", 0.6095, 0.9687, 0.5107], ["O", 0.1656, 0.2202, 0.8097], ["Sc", 0.2555, 0.6623, 0.8841], ["Sc", 0.5896, 0.9871, 0.7799], ["Sc", 0.7247, 0.4541, 0.672], ["Sc", 0.0324, 0.7073, 0.5799], ["O", 0.0651, 0.7978, 0.5212], ["Sc", 0.1569, 0.9099, 0.7309], ["O", 0.6781, 0.8097, 0.5009], ["O", 0.9375, 0.8885, 0.5734], ["O", 0.4204, 0.9868, 0.7942], ["O", 0.9174, 0.3299, 0.6455], ["O", 0.4412, 0.6265, 0.6503], ["O", 0.9824, 0.3855, 0.5602], ["O", 0.4876, 0.4071, 0.7391], ["Sc", 0.297, 0.0986, 0.8089], ["O", 0.353, 0.1795, 0.5011], ["O", 0.8946, 0.3757, 0.9724], ["Ta", 0.8377, 0.3573, 0.5891], ["O", 0.57, 0.6269, 0.5706], ["O", 0.0681, 0.2447, 0.9586], ["O", 0.7672, 0.002, 0.5364], ["O", 0.1812, 0.9648, 0.8335], ["O", 0.5813, 0.8129, 0.6748], ["Sc", 0.573, 0.2498, 0.7367], ["O", 0.3027, 0.4994, 0.5995], ["O", 0.577, 0.7466, 0.9608], ["O", 0.1189, 0.1487, 0.8899], ["O", 0.2873, 0.0757, 0.9436], ["O", 0.2596, 0.8422, 0.4732], ["Sc", 0.6602, 0.9748, 0.6784], ["Sc", 0.2323, 0.5621, 0.653], ["O", 0.1852, 0.2732, 0.7188], ["Sc", 0.4679, 0.1103, 0.9186], ["O", 0.9476, 0.9868, 0.4868], ["O", 0.4924, 0.3373, 0.5867], ["O", 0.8287, 0.5099, 0.6181], ["O", 0.3054, 0.3041, 0.8825], ["O", 0.7883, 0.0772, 0.7114], ["Sc", 0.5656, 0.7864, 0.6115], ["Sc", 0.5432, 0.2693, 0.6405], ["O", 0.7544, 0.9335, 0.7798], ["O", 0.0855, 0.6668, 0.9615], ["O", 0.2712, 0.9495, 0.5392], ["O", 0.3884, 0.2094, 0.7641], ["Sc", 0.1505, 0.4539, 0.5748], ["O", 0.1377, 0.6114, 0.4515], ["O", 0.0903, 0.5674, 0.6105], ["Sc", 0.8024, 0.2078, 0.6669], ["Sc", 0.8637, 0.8533, 0.5164], ["Sc", 0.7753, 0.8815, 0.838], ["O", 0.8899, 0.791, 0.9643], ["O", 0.7481, 0.4374, 0.554], ["O", 0.9475, 0.1848, 0.7917]]}, "structure_after_r2scan": {"lattice_angstrom": [[11.782, 0.0, 0.0], [0.0, 11.782, 0.0], [0.0, 0.0, 33.953]], "sites_fractional": [["Ga", 0.0257, 0.0157, 0.442], ["In", 0.2659, 0.2612, 0.4555], ["Ga", 0.0176, 0.5133, 0.4228], ["In", 0.231, 0.7407, 0.4243], ["Ga", 0.5244, 0.0208, 0.4304], ["In", 0.7487, 0.2111, 0.4413], ["Ga", 0.49, 0.5014, 0.4375], ["In", 0.7122, 0.7164, 0.4449], ["As", 0.1272, 0.3583, 0.3951], ["As", 0.3838, 0.1402, 0.3955], ["As", 0.0991, 0.8785, 0.3891], ["As", 0.3889, 0.6262, 0.3891], ["As", 0.6182, 0.3658, 0.3993], ["As", 0.8958, 0.1218, 0.3932], ["As", 0.6192, 0.8655, 0.3929], ["As", 0.8725, 0.6287, 0.3899], ["Ga", 0.0014, 0.2498, 0.3482], ["In", 0.2523, 0.0039, 0.3504], ["Ga", 0.9912, 0.7476, 0.3464], ["In", 0.2491, 0.4955, 0.3486], ["Ga", 0.5016, 0.2518, 0.3496], ["In", 0.7537, 0.9971, 0.3496], ["Ga", 0.5023, 0.7531, 0.3467], ["In", 0.7455, 0.4918, 0.3492], ["As", 0.1151, 0.125, 0.3036], ["As", 0.385, 0.375, 0.3036], ["As", 0.1151, 0.625, 0.3036], ["As", 0.385, 0.875, 0.3036], ["As", 0.6151, 0.125, 0.3036], ["As", 0.885, 0.375, 0.3036], ["As", 0.6151, 0.625, 0.3036], ["As", 0.885, 0.875, 0.3036], ["Ga", 0.0, 0.0, 0.2602], ["In", 0.25, 0.25, 0.2602], ["Ga", 0.0, 0.5, 0.2602], ["In", 0.25, 0.75, 0.2602], ["Ga", 0.5, 0.0, 0.2602], ["In", 0.75, 0.25, 0.2602], ["Ga", 0.5, 0.5, 0.2602], ["In", 0.75, 0.75, 0.2602], ["As", 0.1151, 0.375, 0.2169], ["As", 0.385, 0.125, 0.2169], ["As", 0.1151, 0.875, 0.2169], ["As", 0.385, 0.625, 0.2169], ["As", 0.6151, 0.375, 0.2169], ["As", 0.885, 0.125, 0.2169], ["As", 0.6151, 0.875, 0.2169], ["As", 0.885, 0.625, 0.2169], ["Ga", 0.0, 0.25, 0.1735], ["In", 0.25, 0.0, 0.1735], ["Ga", 0.0, 0.75, 0.1735], ["In", 0.25, 0.5, 0.1735], ["Ga", 0.5, 0.25, 0.1735], ["In", 0.75, 0.0, 0.1735], ["Ga", 0.5, 0.75, 0.1735], ["In", 0.75, 0.5, 0.1735], ["As", 0.1151, 0.125, 0.1301], ["As", 0.385, 0.375, 0.1301], ["As", 0.1151, 0.625, 0.1301], ["As", 0.385, 0.875, 0.1301], ["As", 0.6151, 0.125, 0.1301], ["As", 0.885, 0.375, 0.1301], ["As", 0.6151, 0.625, 0.1301], ["As", 0.885, 0.875, 0.1301], ["Ga", 0.9967, 0.0, 0.0834], ["In", 0.244, 0.2568, 0.087], ["Ga", 0.9952, 0.5054, 0.0886], ["In", 0.2442, 0.7551, 0.0841], ["Ga", 0.4985, 0.0038, 0.0882], ["In", 0.7476, 0.2505, 0.0842], ["Ga", 0.5005, 0.4959, 0.0843], ["In", 0.7554, 0.7457, 0.0852], ["As", 0.1191, 0.3995, 0.0459], ["As", 0.3785, 0.1255, 0.0459], ["As", 0.1049, 0.8744, 0.0352], ["As", 0.3847, 0.6256, 0.0414], ["As", 0.6117, 0.3692, 0.0357], ["As", 0.8836, 0.1287, 0.0377], ["As", 0.6268, 0.8907, 0.0452], ["As", 0.8841, 0.6129, 0.0393], ["Ga", 0.9986, 0.2825, 0.0054], ["In", 0.2677, 0.991, 0.9991], ["Ga", 0.0032, 0.7248, 0.9915], ["In", 0.2238, 0.5393, 0.9953], ["Ga", 0.4948, 0.2263, 0.9969], ["In", 0.7206, 0.0301, 0.9927], ["Ga", 0.4948, 0.7763, 0.0088], ["In", 0.775, 0.4645, 0.9917], ["Sc", 0.8331, 0.8468, 0.6217], ["O", 0.5716, 0.1055, 0.973], ["O", 0.3521, 0.6441, 0.5128], ["O", 0.9161, 0.8735, 0.8321], ["Ta", 0.4632, 0.5404, 0.7003], ["Sc", 0.0212, 0.1921, 0.8426], ["O", 0.5577, 0.8728, 0.8265], ["Sc", 0.2465, 0.2566, 0.9338], ["O", 0.0529, 0.7337, 0.8704], ["O", 0.8257, 0.5686, 0.6918], ["Sc", 0.7441, 0.5893, 0.575], ["O", 0.9527, 0.483, 0.4728], ["O", 0.6364, 0.1135, 0.6451], ["Sc", 0.7232, 0.7099, 0.9391], ["Sc", 0.2282, 0.7623, 0.5277], ["Sc", 0.1714, 0.1561, 0.5884], ["O", 0.5307, 0.4283, 0.6557], ["Sc", 0.3419, 0.4829, 0.9049], ["Sc", 0.8909, 0.1047, 0.5259], ["Sc", 0.0564, 0.1633, 0.7526], ["O", 0.6264, 0.1305, 0.7727], ["O", 0.8744, 0.2325, 0.4877], ["Sc", 0.0646, 0.3096, 0.6684], ["Sc", 0.9221, 0.822, 0.9004], ["O", 0.6215, 0.5693, 0.7041], ["Sc", 0.9896, 0.6431, 0.4959], ["O", 0.9749, 0.9923, 0.7465], ["O", 0.496, 0.8392, 0.5537], ["O", 0.3075, 0.4622, 0.6953], ["Sc", 0.9932, 0.3485, 0.5028], ["O", 0.8048, 0.8602, 0.6848], ["O", 0.7614, 0.7771, 0.8854], ["Sc", 0.3968, 0.7907, 0.6856], ["O", 0.2812, 0.9215, 0.7003], ["O", 0.1428, 0.3006, 0.616], ["O", 0.1293, 0.8205, 0.7876], ["O", 0.131, 0.5881, 0.5341], ["O", 0.0323, 0.3575, 0.8656], ["O", 0.454, 0.1942, 0.6929], ["Ta", 0.9202, 0.9929, 0.6917], ["Sc", 0.6936, 0.063, 0.5892], ["O", 0.8758, 0.6605, 0.5461], ["O", 0.6087, 0.1702, 0.8934], ["O", 0.5756, 0.6052, 0.4676], ["O", 0.3431, 0.0808, 0.8637], ["O", 0.5102, 0.9695, 0.7181], ["O", 0.4156, 0.2537, 0.9504], ["O", 0.1481, 0.0091, 0.613], ["O", 0.1962, 0.0621, 0.753], ["O", 0.4186, 0.6689, 0.7269], ["Sc", 0.3922, 0.9623, 0.5791], ["O", 0.3897, 0.8682, 0.6277], ["O", 0.8744, 0.7404, 0.4705], ["Sc", 0.2441, 0.5207, 0.4909], ["Ta", 0.2969, 0.3578, 0.742], ["O", 0.691, 0.301, 0.7049], ["O", 0.86, 0.0308, 0.6396], ["Sc", 0.7211, 0.702, 0.6852], ["O", 0.2208, 0.5477, 0.8707], ["O", 0.7298, 0.5523, 0.9433], ["O", 0.8753, 0.1997, 0.8884], ["O", 0.0458, 0.9357, 0.8966], ["O", 0.3547, 0.6498, 0.9228], ["Sc", 0.3634, 0.0606, 0.7247], ["Sc", 0.1926, 0.8649, 0.6436], ["Sc", 0.0834, 0.9399, 0.5614], ["O", 0.2543, 0.4302, 0.9496], ["Sc", 0.4391, 0.2059, 0.5487], ["Sc", 0.2902, 0.0003, 0.4847], ["O", 0.3746, 0.8547, 0.9832], ["O", 0.8087, 0.1893, 0.5734], ["O", 0.7004, 0.3113, 0.6281], ["O", 0.2747, 0.8423, 0.8808], ["O", 0.6651, 0.9113, 0.6144], ["O", 0.164, 0.7942, 0.5886], ["Sc", 0.9501, 0.5608, 0.6534], ["Ta", 0.0706, 0.8659, 0.8358], ["O", 0.3403, 0.1299, 0.5862], ["O", 0.2327, 0.7166, 0.6692], ["O", 0.1674, 0.3683, 0.5081], ["O", 0.3669, 0.4286, 0.4624], ["Sc", 0.5168, 0.6939, 0.5187], ["O", 0.7734, 0.0049, 0.9332], ["O", 0.9759, 0.1567, 0.6951], ["Sc", 0.7923, 0.07, 0.7737], ["O", 0.0515, 0.1084, 0.5484], ["Ta", 0.7486, 0.1038, 0.8911], ["Sc", 0.4083, 0.9259, 0.8492], ["Sc", 0.1911, 0.0248, 0.8947], ["O", 0.5421, 0.0693, 0.5576], ["O", 0.4568, 0.9577, 0.4752], ["O", 0.2491, 0.437, 0.7841], ["Sc", 0.9902, 0.2942, 0.9192], ["O", 0.0789, 0.4745, 0.6784], ["Sc", 0.4585, 0.4942, 0.6038], ["Sc", 0.182, 0.3998, 0.8408], ["O", 0.7148, 0.7007, 0.6237], ["O", 0.7522, 0.028, 0.8436], ["O", 0.6404, 0.0824, 0.4626], ["O", 0.053, 0.9035, 0.6817], ["Sc", 0.4254, 0.8038, 0.9306], ["O", 0.9453, 0.7223, 0.6325], ["O", 0.4852, 0.9401, 0.9026], ["O", 0.159, 0.0867, 0.4576], ["Sc", 0.5979, 0.958, 0.511], ["O", 0.1461, 0.2386, 0.8066], ["Sc", 0.195, 0.6889, 0.9019], ["Sc", 0.5597, 0.9701, 0.7755], ["Sc", 0.7114, 0.4457, 0.6724], ["Sc", 0.0233, 0.6985, 0.5799], ["O", 0.0545, 0.7916, 0.5218], ["Sc", 0.1363, 0.9095, 0.737], ["O", 0.6669, 0.7999, 0.5012], ["O", 0.925, 0.8809, 0.5733], ["O", 0.3907, 0.9981, 0.7891], ["O", 0.9053, 0.3177, 0.6452], ["O", 0.4368, 0.6227, 0.6493], ["O", 0.9715, 0.3743, 0.5607], ["O", 0.4674, 0.408, 0.7392], ["Sc", 0.2757, 0.119, 0.808], ["O", 0.3463, 0.1725, 0.501], ["O", 0.897, 0.3506, 0.9691], ["Ta", 0.8269, 0.3466, 0.5895], ["O", 0.5613, 0.6161, 0.5712], ["O", 0.0976, 0.251, 0.9648], ["O", 0.7556, 0.9925, 0.5362], ["O", 0.1337, 0.0204, 0.8333], ["O", 0.574, 0.799, 0.674], ["Sc", 0.5528, 0.2522, 0.7375], ["O", 0.2921, 0.4913, 0.6001], ["O", 0.5678, 0.7514, 0.96], ["O", 0.1166, 0.1768, 0.8957], ["O", 0.284, 0.0699, 0.9434], ["O", 0.2497, 0.8348, 0.4744], ["Sc", 0.6442, 0.9642, 0.678], ["Sc", 0.2183, 0.5571, 0.6523], ["O", 0.1652, 0.2812, 0.7206], ["Sc", 0.4677, 0.1042, 0.9201], ["O", 0.937, 0.9805, 0.4862], ["O", 0.4814, 0.3256, 0.5878], ["O", 0.8185, 0.4995, 0.6182], ["O", 0.2943, 0.3363, 0.8789], ["O", 0.7711, 0.0659, 0.7117], ["Sc", 0.5542, 0.7715, 0.6125], ["Sc", 0.5339, 0.2597, 0.6419], ["O", 0.7254, 0.9133, 0.7758], ["O", 0.1233, 0.6608, 0.9625], ["O", 0.2609, 0.9411, 0.5402], ["O", 0.3664, 0.2196, 0.7639], ["Sc", 0.1415, 0.4439, 0.5746], ["O", 0.1323, 0.6049, 0.4518], ["O", 0.0781, 0.5582, 0.6098], ["Sc", 0.7896, 0.1985, 0.6681], ["Sc", 0.855, 0.8467, 0.5162], ["Sc", 0.7273, 0.8605, 0.8325], ["O", 0.8909, 0.7652, 0.955], ["O", 0.738, 0.4273, 0.5542], ["O", 0.926, 0.1699, 0.7926]]}, "definitions": "The barrier for holes is the channel's valence edge less the insulator's, and that for electrons is the insulator's conduction edge less the channel's. By our own rule, the glass's valence edge passes over one filled level for every 20 anions, which in oxides usually puts it 0.2 to 0.7 eV under the highest, and with nitrogen can put it further. Its conduction edge passes over up to as many empty levels that are spread over fewer than ten atoms.", "run_times": ["r²SCAN and HSE06 on the channel's crystal in our DFT code (8 atoms): 279 s on 16 vCPUs (AMD EPYC).", "melt, quench and vibrations of the glass with PET-MAD, 6 runs (104 atoms): 927 to 2,133 s each on 4 vCPUs (AMD EPYC, Intel Xeon).", "r²SCAN relaxation of the glass in our DFT code, 6 runs (104 atoms): 109 to 692 s each on 16 vCPUs (AMD EPYC, Intel Xeon).", "levels of the glass in our DFT code, once with HSE06 and twice with dielectric-dependent PBE0, 6 runs (104 atoms): 247 to 506 s each on 16 vCPUs (AMD EPYC, Intel Xeon).", "melt and quench of the insulator on the channel with PET-MAD, 10 runs (246 atoms): 811 to 1,333 s each on 16 vCPUs (AMD EPYC, Intel Xeon).", "r²SCAN relaxation of the stack in our DFT code, 10 runs (246 atoms): 301 to 502 s each on 16 vCPUs (AMD EPYC)."]}